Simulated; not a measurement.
{"formula": "YMg9Zn3", "space_group": "C2/m", "property": "optical response and colour of a metal", "method": {"name": "r²SCAN", "program": "dft", "known_error": "In our tests on 21 metals, its reflectance near 633 nm missed the measured one by 4 percentage points in the median, but by 19 to 28 in copper, TiN and AuAl₂, and in an earlier test by 38 in VN."}, "notes": ["The spectrum is that of independent particles, without local fields or spin–orbit coupling. The free electrons' damping isn't calculated, but taken as 0.1 eV. The transitions between bands are smeared by 0.1 eV, and their lifetimes, which would smooth peaks and dips, are left out.", "A reflectance is a flat surface's at normal incidence, and the colour is that of its mirror reflection in daylight. They and ε are means over polarisations. The film is free-standing and has that mean ε, and the sunlight is AM1.5G. The sphere is far smaller than the wavelength, and a value for a range is a mean over photon energy.", "The lowest plasmon is taken as the first energy at which ε₁ rises through zero with an ε₂ under 2, or under 5 if that zero is sharp. The strongest peak of energy loss can lie far higher. Over 8 eV ε₁ often grazes zero, so the plasmon can be many eV wide, and another zero could have counted. Its energy hasn't been tested against measurement."], "structure": {"cell": {"a": 5.528, "b": 13.921, "c": 7.457, "beta": 110.91}, "sites": [["Y", "2a", 0, 0, 0], ["Mg", "2c", 0, 0, 0.5], ["Mg", "8j", 0.0978, 0.3918, 0.2089], ["Mg", "8j", 0.1716, 0.1771, 0.3412], ["Zn", "2d", 0, 0.5, 0.5], ["Zn", "4e", 0.25, 0.25, 0]], "relaxed_in": "r²SCAN", "starting_structure": "a calculated one from the Alexandria database"}, "values": {"unscreened_plasma_energy_of_free_electrons_eV": 4.68, "least_unscreened_plasma_energy_over_polarisations_eV": 4.0, "polarisation_of_plasmon_and_onset": "in the direction in which the crystal conducts best", "lowest_plasmon_eV": 11.41, "interband_onset_eV": null, "reflectance_percent": {"450 nm": 76, "550 nm": 77, "633 nm": 77, "650 nm": 77}, "permittivity_at_633_nm": {"ε1": -24, "ε2": 25}, "interband_ε2": {"0.5 eV": 105, "0.75 eV": 71, "1 eV": 58, "1.25 eV": 53, "1.5 eV": 44, "2 eV": 24, "3 eV": 8.4, "5 eV": 2.0}, "plasmonic_quality_−ε1/ε2_at_633_nm": 0.95, "colour_CIELAB": {"L*": 90, "a*": 0, "b*": 1, "C*": 1}, "sunlight_absorbed_by_an_opaque_piece_percent": 24, "daylight_through_a_10_nm_film_percent": 17, "width_of_hyperbolic_range_eV": 0.0, "absorption_of_a_small_sphere_in_water_um2_per_um3": {"400 to 700 nm": 9.5, "700 to 1350 nm": 2.6}, "mean_interband_ε2_from_800_to_2500_nm": 63}, "ground_state": {"method": "r²SCAN", "program": "dft", "energy_above_hull_meV_per_atom": 18, "magnetic_order": "none"}, "notes_on_the_results": {"notes": ["The free electrons' plasma energy is 4.68 eV (5.7 along a, 4.2 perpendicular to the ab plane and 4.0 along b). The plasmon is given for light polarised in the direction in which the crystal conducts best. With the transitions between bands, the lowest plasmon lies at 11.41 eV, where that polarisation's ε₁ rises through zero and ε₂, with the free electrons' part, is 0.21.", "For light polarised in the direction in which the crystal conducts best, the ε₂ of the transitions between bands is already over 1 at 0.3 eV, the lowest energy that is looked at, so no onset is given. A clear window, in which it stays under 1 just above the plasmon, is looked for only where the plasmon lies under 5 eV.", "At 633 nm, depending on the polarisation, the reflectance runs from 76 to 80%, a contrast of 5 points by the unrounded values.", "The absorption of a small sphere of it in water has no strong, clear peak between 0.5 and 5 eV, but rises to 176 μm² per μm³ by 5 eV. The sphere's plasmon needs ε₁ near −3.5 and a small ε₂."]}, "run_times": {"this_property": ["r²SCAN single point with independent-particle optics (13 atoms, 240 k-points, 153 bands, k·p interpolation between the k-points): 51 s on 16 vCPUs (AMD EPYC)."]}}